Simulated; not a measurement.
{"formula": "NH4NaMnP2O7·3H2O", "space_group": "Cc", "property": "effective masses", "method": {"name": "r²SCAN+U without spin–orbit coupling or phonons, as the bare bands' conductivity masses, averaged over each edge's carriers at 300 K", "program": "The DFT code and BoltzTraP2 26.3.1"}, "notes": ["A carrier's mass is the harmonic mean over directions.", "The distance to the next band is the least at one k-point, among the states within 0.1 eV of the edge.", "The moments are held in their order, which a real crystal may have lost at 300 K. Another order, even of nearly the same energy, can halve or double a heavy mass.", "Values are capped at 50 mₑ. A heavier mass is only rough, and the interpolation's noise can make it far too light.", "These masses can depend strongly on the U, and with the same U two codes differed by a quarter in one of our tests. Real carriers in such a crystal may hop as small polarons, which are left out.", "Coordinates of k are in the reciprocal axes of the conventional cell.", "The remaining notes are on the crystal's structure and ground state.", "In our tests on oxides of divalent Mn or Ni, the gap in r²SCAN with a U was mostly too narrow, by up to 1.8 eV.", "r²SCAN+U can choose the wrong magnetic order, or give one to a crystal that really has none."], "caution": "Some of these results are doubtful; see the notes after them.", "structure": {"cell": {"a": 10.067, "b": 16.268, "c": 5.575, "beta": 103.93}, "sites": [["Na", "4a", 0.0053, 0.0606, 0.0015], ["Mn", "4a", 0.0378, 0.2569, 0.7725], ["P", "4a", 0.3312, 0.3727, 0.9028], ["P", "4a", 0.3508, 0.2123, 0.6939], ["O", "4a", 0.1506, 0.1811, 0.0989], ["O", "4a", 0.1553, 0.0375, 0.7353], ["O", "4a", 0.1764, 0.3605, 0.8579], ["O", "4a", 0.1958, 0.2023, 0.5991], ["O", "4a", 0.3646, 0.4559, 0.8134], ["O", "4a", 0.3819, 0.3096, 0.7132], ["O", "4a", 0.405, 0.038, 0.2492], ["O", "4a", 0.403, 0.177, 0.9538], ["O", "4a", 0.4085, 0.3488, 0.1619], ["O", "4a", 0.4285, 0.1806, 0.5111], ["N", "4a", 0.1418, 0.4356, 0.3189], ["H", "4a", 0.0552, 0.4724, 0.2898], ["H", "4a", 0.1476, 0.4018, 0.4763], ["H", "4a", 0.1355, 0.3971, 0.1696], ["H", "4a", 0.1581, 0.0915, 0.6617], ["H", "4a", 0.1591, 0.1949, 0.2738], ["H", "4a", 0.2441, 0.1757, 0.08], ["H", "4a", 0.2279, 0.4728, 0.3381], ["H", "4a", 0.2429, 0.0119, 0.7349], ["H", "4a", 0.3958, 0.0691, 0.0966], ["H", "4a", 0.4133, 0.0831, 0.3698]], "relaxed_in": "r²SCAN+U (U = 1.7 eV on Mn)", "starting_structure": "a measured one from the Crystallography Open Database"}, "values": {"electron_mass_mₑ": 0.51, "electron_masses_by_direction_mₑ": {"at 4° from the normal to the ab plane": 0.5, "along b": 0.51, "at 4° from a": 0.52}, "electron_density_of_states_mass_mₑ": 0.5, "effective_density_of_conduction_states_at_300_K_per_cm3": 9e+18, "conduction_bottom_at": "Γ", "distance_to_the_next_conduction_band_of_its_spin_eV": 1.08, "hole_mass_mₑ": 25, "hole_masses_by_direction_mₑ": {"along c": 8.3, "normal to the bc plane": "over 50", "along b": "over 50"}, "hole_density_of_states_mass_mₑ": 15, "effective_density_of_valence_states_at_300_K_per_cm3": 1.5e+21, "valence_top_at": "zone-boundary point k = (0, 1, 0.5)", "distance_to_the_next_valence_band_of_its_spin_eV": 0.13}, "ground_state": {"method": "r²SCAN+U", "program": "dft", "energy_above_hull_meV_per_atom": 0, "magnetic_order": "antiferromagnetic"}, "notes_on_the_results": {"notes": ["Holes, whose edge lies at the zone-boundary point k = (0, 1, 0.5): 8.32 mₑ along c, 1400 normal to the bc plane and 1400 along b, with a harmonic mean of 24.7. Their density-of-states mass, with all bands and valleys, is 15.0 mₑ. At the edge's own wavevector, the next band of its spin lies 0.51 eV lower. Among the states within 0.1 eV of the edge, that vertical distance falls to about 0.13 eV."], "on_the_method": {"known_error": "We have no test on magnets or on bands as narrow as its holes', whose masses depend strongly on the functional and the U, and whose real carriers often hop as small polarons."}}, "run_times": {"this_property": ["r²SCAN+U single point with band energies, 6 runs (50 atoms, 112 k-points, spin-polarised): from 75 s (bands at 1 k-point) to 4.5 min (bands at 320 k-points) on 16 vCPUs (AMD EPYC), summing to 18 min.", "BoltzTraP2, band interpolation and Boltzmann transport (50 atoms, 6 bands, 428 irreducible k-points): 7 s on 4 vCPUs (AMD EPYC).", "Together these used 4.9 vCPU-hours."]}}